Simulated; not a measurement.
{"formula": "MgMnCo2C", "space_group": "P4/mmm", "property": "magnetic ground state among collinear orders", "method": {"name": "r²SCAN", "program": "dft", "known_error": "On metals of V to Ni other than oxides and halides in our tests, it told rightly whether a magnet has a net moment or is an antiferromagnet in 82 of 96, made strong magnets' net moments 14% too large on average, and gave moments to 13 of 22 that have no magnetic order. Its competing phases and elements may have used any of our builds. Put on one zero, their energies agreed within 0.13 meV per atom in nine of ten, but about one magnetic run in fifty ended in another state."}, "notes": ["The moments are spins alone, and a site's is that within a sphere whose radius is about 0.4 of its atom's shortest bond.", "r²SCAN puts the magnetic metals Cr, Fe and Co too low in energy beside many of their compounds, so one that has been made can seem unstable, most of all where that element is among its competing phases.", "Plain r²SCAN's moments in the antiferromagnetic metals that we tested were about right where the measured ones are large, but 1 to 2 μB too high where those are about 2 μB or less. Plain r²SCAN also gives moments, small or large, to many metals that have no magnetic order."], "caution": "Some of these results are doubtful; see the notes after them.", "values": {"magnetic_order": "antiferromagnetic", "kind_of_order_is_decided_in_this_method": true, "net_moment_μB_per_formula_unit": 0.0, "site_moments_μB": {"Mn": [2.78, -2.78], "Co": [1.29, -1.29]}, "list_of_orders": [{"order": "the ground state's order (spins opposed in half of the Co–Co pairs at 2.70 Å, half of the Co–Mn pairs at 2.75 Å, all of the Mn–Mn pairs at 3.82 Å and all at 3.95 Å)", "energy_meV_per_magnetic_atom": -22}, {"order": "parallel spins", "energy_meV_per_magnetic_atom": 0}, {"order": "spins opposed in none of the Co–Mn pairs at 2.75 Å, half of the Mn–Mn pairs at 3.82 Å and none at 3.95 Å (1.3 μB on only half of the Co)", "energy_meV_per_magnetic_atom": 6.1}, {"order": "spins opposed in all of the Co–Co pairs at 2.70 Å, half of the Co–Mn pairs at 2.75 Å, none of the Mn–Mn pairs at 3.82 Å and all at 3.95 Å (1.0 μB on Co)", "energy_meV_per_magnetic_atom": 43}, {"order": "Co opposed to Mn (spins opposed in none of the Co–Co pairs at 2.70 Å, all of the Co–Mn pairs at 2.75 Å, none of the Mn–Mn pairs at 3.82 Å and none at 3.95 Å)", "energy_meV_per_magnetic_atom": 45}]}, "structure": {"cell": {"a": 3.861, "c": 3.918}, "sites": [["Mg", "1a", 0, 0, 0], ["Mn", "1c", 0.5, 0.5, 0], ["Co", "2e", 0, 0.5, 0.5], ["C", "1d", 0.5, 0.5, 0.5]], "relaxed_in": "r²SCAN", "starting_structure": "a calculated one from the Alexandria database"}, "ground_state": {"method": "r²SCAN", "program": "dft", "energy_above_hull_meV_per_atom": 115}, "notes_on_the_results": {"notes": ["By their coarse meshes of k-points, the list's energies can be several meV off.", "Spins are opposed in half of the Co–Co pairs at 2.73 Å and in half of the Co–Mn pairs at 2.75 Å. The spins form alternating (111) layers, 2.2 Å apart.", "This is the lowest state found from ten collinear starts. The list's distances and energies, per Mn or Co atom, are from rougher runs with fewer k-points, on the structure relaxed from parallel spins. With the two compared states relaxed and with the full k-points, this state lies 31 meV per Mn or Co atom below parallel spins. The list leaves out further states, from +11.6 up.", "In its magnetic order, a distortion strains the crystal by up to 1.6%, which is averaged out in the structure that is given."]}}